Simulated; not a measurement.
{"formula": "La2CoCu3As4", "space_group": "P-4m2", "property": "electric field gradients and quadrupole couplings", "method": {"name": "r²SCAN", "program": "dft", "known_error": "In our tests on 74 crystals, none a known magnet or with a U, 83 quadrupole couplings lay typically 10% from the measured ones, but small ones can be far off, and in four salts with nearly degenerate d orbitals Fe's Mössbauer splittings were mostly 1.6 to 3 times too large."}, "notes": ["The gradients are for atoms at rest. Vzz is the tensor's principal value of largest size. A coupling is the size of eQVzz/h, for the isotope's tabulated quadrupole moment Q (Stone, IAEA, INDC(NDS)-0833, 2021). A site's number counts its element's sites in the structure's order.", "The remaining notes are on the crystal's structure and ground state.", "r²SCAN puts the magnetic metals Cr, Fe and Co too low in energy beside many of their compounds, so one that has been made can seem unstable, most of all where that element is among its competing phases.", "r²SCAN can give a metal moments that are too large, or that the real one lacks, and can choose the wrong order."], "caution": "Some of these results are doubtful; see the notes after them.", "structure": {"cell": {"a": 4.305, "c": 9.776}, "sites": [["La", "2g", 0, 0.5, 0.2445], ["Co", "1a", 0, 0, 0], ["Cu", "1b", 0.5, 0.5, 0], ["Cu", "2g", 0, 0.5, 0.6244], ["As", "1c", 0.5, 0.5, 0.5], ["As", "1d", 0, 0, 0.5], ["As", "2g", 0, 0.5, 0.8712]], "relaxed_in": "r²SCAN", "starting_structure": "a calculated one from the Alexandria database"}, "values": {"sites": {"La": {"Vzz_1e21_V_per_m2": -1.51, "asymmetry": 0.57, "isotope": "139La", "quadrupole_coupling_size_MHz": 7.5, "highest_NQR_line_MHz": 1.55}, "Co": {"Vzz_1e21_V_per_m2": -11.6, "asymmetry": 0.09, "isotope": "59Co", "quadrupole_coupling_size_MHz": 117, "highest_NQR_line_MHz": 25.1}, "Cu1": {"Vzz_1e21_V_per_m2": 1.12, "asymmetry": 0.08, "Vzz_axis": "along c", "isotope": "63Cu", "quadrupole_coupling_size_MHz": 5.94, "highest_NQR_line_MHz": 2.97}, "Cu2": {"Vzz_1e21_V_per_m2": -1.09, "asymmetry": 0.38, "Vzz_axis": "along c (towards a neighbouring As)", "isotope": "63Cu", "quadrupole_coupling_size_MHz": 5.8, "highest_NQR_line_MHz": 2.97}, "As1": {"Vzz_1e21_V_per_m2": -14.7, "asymmetry": 0.01, "isotope": "75As", "quadrupole_coupling_size_MHz": 111, "highest_NQR_line_MHz": 55.4}, "As2": {"Vzz_1e21_V_per_m2": -15.1, "asymmetry": 0.04, "isotope": "75As", "quadrupole_coupling_size_MHz": 113, "highest_NQR_line_MHz": 56.7}, "As3": {"Vzz_1e21_V_per_m2": -4.26, "asymmetry": 0.19, "isotope": "75As", "quadrupole_coupling_size_MHz": 32.0, "highest_NQR_line_MHz": 16.1}}}, "ground_state": {"method": "r²SCAN", "program": "dft", "energy_above_hull_meV_per_atom": 114, "magnetic_order": "antiferromagnetic"}, "notes_on_the_results": {"notes": ["At Cu2, a coarser mesh of k-points changes the gradient by 13%.", "By Löwdin's projections, Cu1's d orbitals hold 9.73 electrons, and dxy + dx²−y² − (dxz + dyz)/2 − dz² is +0.02, with z along the axis of Vzz; Cu2's d orbitals hold 9.70 electrons, and dxy + dx²−y² − (dxz + dyz)/2 − dz² is 0.00, with z along the axis of Vzz. These counts move charge from anions to cations, so they compare only between sites with like neighbours, and to about 0.03 electron. A positive imbalance makes Vzz more positive, but uneven p orbitals, which aren't counted, often outweigh it.", "At La, Co, As1, As2 and As3, a coarser mesh of k-points may change the gradient by up to a quarter, or by 0.04 × 10²¹ V/m² where it is small.", "The gradients are those of the magnetic state, whose order, uneven filling of the orbitals or slight distortion can give a site a gradient or an asymmetry that the structure's symmetry forbids. Where it makes a site's atoms differ, the largest is given. Vzz runs from −1.09 to −1.01 at Cu2, from −1.51 to −1.43 at La and from −4.26 to −4.00 at As3. An NQR line leaves out the hyperfine field of that order, which would split it.", "The remaining notes are on the crystal's structure and ground state.", "In its magnetic order, a distortion shifts atoms by up to 0.01 Å, which is averaged out in the structure that is given."]}, "run_times": {"this_property": ["r²SCAN single point with electric field gradients, 2 runs (20 atoms, spin-polarised): 3.1 min (280 k-points) and 5.2 min (512 k-points) on 16 vCPUs (Intel Xeon).", "r²SCAN single point (20 atoms, 256 k-points, spin-polarised): 2.9 min on 16 vCPUs (Intel Xeon).", "Together these used 3.0 vCPU-hours."]}}